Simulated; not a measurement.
{"formula": "PbC4NH5S2", "space_group": "P-1", "property": "orbital make-up of the electronic states", "method": {"name": "r²SCAN, with Löwdin's projections of the states", "program": "our DFT code", "known_error": "In our tests on 61 crystals, our DFT code and VASP agreed within 0.05 eV on a centre and 1 point on a share nine times in ten, but another choice of orbitals often changes a share by 10 to 60% of itself, and typically moves a centre by 0.1 eV, or by 0.3 for an early metal's d and 0.7 for a metal's p."}, "notes": ["Our DFT code projects the states on free atoms' orbitals, made orthogonal by Löwdin's method, and our own script averages over energy, so counts and shares are approximate.", "A shell's centre is the mean energy of the middle 80% of its filled states, over all its element's atoms, and its marks are the means around their 10% and 90% points. Its count includes its share of the bonds, so a formally empty shell has one too.", "Energies are from the valence-band top, and states are counted down to −12 eV, or −17 for Pb 6s. A shell may have gaps between its marks, so its centre is a mean and needn't be a level. Weight in a distant band can pull a mark far out, and the centre too.", "The shares of the highest filled and the lowest empty state are means over any states that are degenerate with them. Those within 0.3 eV can differ, since a flatter band nearby can outweigh that state.", "The rest of the states lies in shells that aren't named, such as most elements' outer s, or in no orbital, as between the atoms.", "These states are calculated without spin–orbit coupling, which would split Pb 6p.", "The remaining notes are on the crystal's structure and ground state.", "The gap in r²SCAN is typically 20 to 30% too narrow, by our tests.", "With spin–orbit coupling a gap in r²SCAN is usually too narrow, so it needn't be nearer the real one than the gap without."], "caution": "Some of these results are doubtful; see the notes after them.", "values": {"filled_shells": {"N 2p": {"electrons_per_atom": 4.0, "centre_eV": -6.13, "lower_mark_eV": -9.5, "upper_mark_eV": -2.0}, "H 1s": {"electrons_per_atom": 0.6, "centre_eV": -6.78, "lower_mark_eV": -11.0, "upper_mark_eV": -4.1}, "Pb 6s": {"electrons_per_atom": 1.9, "centre_eV": -7.28, "lower_mark_eV": -9.4, "upper_mark_eV": -2.1}, "Pb 6p": {"electrons_per_atom": 1.4, "centre_eV": -2.9, "lower_mark_eV": -6.1, "upper_mark_eV": -1.2}, "C 2p": {"electrons_per_atom": 2.7, "centre_eV": -5.84, "lower_mark_eV": -9.8, "upper_mark_eV": -2.1}, "S 3p": {"electrons_per_atom": 4.3, "centre_eV": -2.77, "lower_mark_eV": -6.4, "upper_mark_eV": -0.9}}, "shares_within_0.3_eV_of_the_valence_band_top_percent": {"S 3p": 60, "C 2p": 30, "Pb 6p": 4, "Pb 6s": 2, "N 2p": 1, "the rest": 2}, "shares_within_0.3_eV_of_the_conduction_band_bottom_percent": {"C 2p": 50, "Pb 6p": 31, "S 3p": 5, "H 1s": 1, "N 2p": 1, "Pb 6s": 1, "the rest": 12}, "shares_of_the_highest_filled_state_percent": {"S 3p": 64, "C 2p": 29, "Pb 6s": 2, "Pb 6p": 2, "N 2p": 1, "the rest": 2}, "shares_of_the_lowest_empty_state_percent": {"C 2p": 49, "Pb 6p": 32, "S 3p": 4, "H 1s": 2, "Pb 6s": 1, "N 2p": 1, "the rest": 12}}, "structure": {"cell": {"a": 7.124, "b": 7.154, "c": 8.421, "alpha": 85.14, "beta": 65.92, "gamma": 61.74}, "sites": [["N", "2i", 0.1022, -0.1463, 0.2782], ["H", "2i", -0.0009, -0.0292, 0.2272], ["H", "2i", 0.0979, 0.7627, 0.5215], ["H", "2i", 0.1808, 0.0696, 0.4775], ["H", "2i", 0.2617, 0.8484, 0.2251], ["H", "2i", 0.4815, 0.1805, 0.4403], ["Pb", "2i", 0.1791, 0.4907, 0.1357], ["C", "2i", 0.0004, 0.0974, 0.5303], ["C", "2i", 0.4073, 0.4009, 0.6423], ["C", "2i", 0.4182, 0.5849, 0.6752], ["C", "2i", 0.4871, 0.3228, 0.4675], ["S", "2i", 0.3089, 0.2586, 0.8086], ["S", "2i", 0.313, 0.7141, 0.8857]], "relaxed_in": "r²SCAN", "starting_structure": "a measured one from the Crystallography Open Database"}, "ground_state": {"method": "r²SCAN", "program": "our DFT code", "energy_above_hull_meV_per_atom": 148, "magnetic_order": "none"}, "notes_on_the_results": {"notes": ["What a shell has below the lowest energy that is counted, as in the 2s bands of N, O and F, is left out, so its count can be short. That limit may run through a band here, so the marks and centres of H 1s may depend on it.", "The remaining notes are on the crystal's structure and ground state.", "The crystal's relaxation moved far from the starting structure.", "Its cell's c ends 7% longer than in the measured structure from which it began, which is beyond the usual error."]}, "run_times": {"this_property": ["Our DFT code, r²SCAN single point with density of states (26 atoms, 80 k-points, 720-point k-mesh for the density of states): 75 s on 16 vCPUs (AMD EPYC)."]}}